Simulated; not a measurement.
{"formula": "CuCo2Se4", "space_group": "C2/m", "property": "Bader charges", "method": {"name": "r²SCAN, with Bader's analysis of the density", "program": "our DFT code", "known_error": "In our tests on over 100 crystals, our DFT code's and VASP's mean charges of an element differed by 0.01 e in the median, and by about 0.3 e at most, in perchlorates, where our DFT code's match a calculation with all the electrons."}, "notes": ["Sites are numbered by element in the order of the structure's list, and are given only where an element's atoms differ by 0.05 e or more.", "A Bader charge is not an oxidation state: in a salt it's usually smaller, and in an alloy it also counts how the atoms share the space.", "Our own script averages the atoms' charges, and gives any maximum of the density on a bond between two like atoms of a non-metal or metalloid to those atoms.", "Electrons between the atoms, as in an electride, count as an atom's unless the density has a maximum there."], "values": {"mean_charges_e": {"Cu": 0.54, "Co": 0.56, "Se": -0.41}, "charges_of_unlike_sites_e": {"Se1": -0.37, "Se2": -0.45}, "mean_basin_volumes_Å3": {"Cu": 11.4, "Co": 10.3, "Se": 22.0}}, "structure": {"cell": {"a": 12.345, "b": 3.607, "c": 6.141, "beta": 118.84}, "sites": [["Cu", "2a", 0, 0, 0], ["Co", "4i", 0.2539, 0, 0.2435], ["Se", "4i", 0.1355, 0, 0.8004], ["Se", "4i", 0.3603, 0, 0.6917]], "relaxed_in": "r²SCAN", "starting_structure": "a calculated one from the Alexandria database"}, "ground_state": {"method": "r²SCAN", "program": "our DFT code", "energy_above_hull_meV_per_atom": 97, "magnetic_order": "none"}, "notes_on_the_results": {"notes": ["The remaining notes are on the crystal's structure and ground state.", "The crystal lies 97 meV per atom above another structure of this formula, one built by analogy with a form of CuRh₂Se₄, in space group Fd-3m."]}, "run_times": {"this_property": ["Our DFT code, r²SCAN single point with Bader charges (7 atoms, 768 k-points): 17 s on 16 vCPUs (Intel Xeon)."]}}